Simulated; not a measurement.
{"formula": "EuYSi2O7", "space_group": "C2", "property": "electric field gradients and quadrupole couplings", "method": {"name": "r²SCAN", "program": "dft", "known_error": "In our tests on 74 crystals, none a known magnet or with a U, 83 quadrupole couplings lay typically 10% from the measured ones, but small ones can be far off, and in four salts with nearly degenerate d orbitals Fe's Mössbauer splittings were mostly 1.6 to 3 times too large."}, "notes": ["The gradients are for atoms at rest. Vzz is the tensor's principal value of largest size. A coupling is the size of eQVzz/h, for the isotope's tabulated quadrupole moment Q (Stone, IAEA, INDC(NDS)-0833, 2021). A site's number counts its element's sites in the structure's order.", "Spin–orbit coupling is left out, which can move the gradients at and beside Eu. In our tests it moved some heavy elements' by next to nothing, and Bi's in Bi₂Se₃ by over half.", "The gradients are those of the magnetic state, whose order, uneven filling of the orbitals or slight distortion can give a site a gradient or an asymmetry that the structure's symmetry forbids. Where it makes a site's atoms differ, the largest is given. An NQR line leaves out the hyperfine field of that order, which would split it.", "The remaining notes are on the crystal's structure and ground state.", "r²SCAN puts Eu's filled 4f levels too high, which narrows the gap of a compound of divalent Eu or closes it, and its volume can be 5% too small. It also binds trivalent Eu too weakly, by about 0.6 eV for each Eu atom beyond its usual error, in our test against measurement.", "Beside the open 4f shell of trivalent Ce, Eu or Yb, the gap in r²SCAN usually opens at the 4f levels, and was 4 to 8 times too narrow in our tests on five oxides.", "r²SCAN can choose the wrong magnetic order, or give one to a crystal that really has none."], "caution": "The crystal's structure or ground state is in some doubt; see the notes after the results.", "structure": {"cell": {"a": 6.958, "b": 9.121, "c": 4.717, "beta": 101.81}, "sites": [["Eu", "2a", 0, 0, 0], ["Y", "2a", 0, 0.6129, 0], ["Si", "4c", 0.2153, 0.3034, 0.4125], ["O", "2b", 0, 0.2898, 0.5], ["O", "4c", 0.1229, 0.8044, 0.286], ["O", "4c", 0.226, 0.4528, 0.2265], ["O", "4c", 0.242, 0.1588, 0.2204]], "relaxed_in": "r²SCAN", "starting_structure": "a calculated one from the Alexandria database"}, "values": {"sites": {"Eu": {"Vzz_1e21_V_per_m2": null}, "Y": {"Vzz_1e21_V_per_m2": 9.19, "asymmetry": 0.48}, "Si": {"Vzz_1e21_V_per_m2": 2.08, "asymmetry": 0.24}, "O1": {"Vzz_1e21_V_per_m2": 9.2, "asymmetry": 0.15, "Vzz_axis": "towards a neighbouring Si", "isotope": "17O", "quadrupole_coupling_size_MHz": 5.69, "highest_NQR_line_MHz": 1.7}, "O2": {"Vzz_1e21_V_per_m2": 5.22, "asymmetry": 0.58, "Vzz_axis": "towards a neighbouring Si", "isotope": "17O", "quadrupole_coupling_size_MHz": 3.23, "highest_NQR_line_MHz": 0.915}, "O3": {"Vzz_1e21_V_per_m2": 4.95, "asymmetry": 0.25, "Vzz_axis": "towards a neighbouring Si", "isotope": "17O", "quadrupole_coupling_size_MHz": 3.07, "highest_NQR_line_MHz": 0.909}, "O4": {"Vzz_1e21_V_per_m2": 4.67, "asymmetry": 0.41, "Vzz_axis": "towards a neighbouring Si", "isotope": "17O", "quadrupole_coupling_size_MHz": 2.89, "highest_NQR_line_MHz": 0.841}}}, "ground_state": {"method": "r²SCAN", "program": "dft", "energy_above_hull_meV_per_atom": 10, "magnetic_order": "ferromagnetic", "kind_of_order_is_decided_in_this_method": false}, "notes_on_the_results": {"notes": ["In 10²¹ V/m², Vzz comes out as +18.7 (asymmetry 0.50) at Eu. That isn't given as a value, since the f shell isn't half full, and this calculation can't be relied on for which of its orbitals are filled.", "By Löwdin's projections, O1's p orbital along the axis of Vzz holds 1.59 electrons, and the two across it 1.82 each on average; O2's p orbital along the axis of Vzz holds 1.62 electrons, and the two across it 1.74 each on average; O3's p orbital along the axis of Vzz holds 1.62 electrons, and the two across it 1.75 each on average. These counts move charge from anions to cations, so they compare only between sites with like neighbours, and to about 0.03 electron. In our tests such counts followed large changes of a gradient, but not always those of about 10%.", "The remaining notes are on the crystal's structure and ground state.", "Its Eu has a moment of about 6 μB, which marks it as trivalent, or nearly so. The real trivalent ion has no moment in its ground state, since its orbital moment, which is left out here, cancels its spin. r²SCAN also puts its one empty majority-spin 4f level at or just above the Fermi level, which closes any real gap or makes it far too narrow.", "The magnetic order is undecided, since the lowest states are too close to rank with confidence.", "The gap depends on the order: in r²SCAN and on the same k-points, another state, with opposed spins and no net moment, has a gap that is 0.05 eV wider."]}, "run_times": {"this_property": ["r²SCAN single point with electric field gradients (11 atoms, 288 k-points, spin-polarised): 47 s on 16 vCPUs (Intel Xeon).", "r²SCAN single point (11 atoms, 288 k-points, spin-polarised): 58 s on 16 vCPUs (Intel Xeon).", "Together these used 28 vCPU-minutes."]}}